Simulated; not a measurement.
{"formula": "Sc4GeS2", "space_group": "Cmcm", "property": "optical response and colour of a metal", "method": {"name": "r²SCAN", "program": "dft", "known_error": "In our tests on 21 metals, its reflectance near 633 nm missed the measured one by 4 percentage points in the median, but by 19 to 28 in copper, TiN and AuAl₂, and in an earlier test by 38 in VN."}, "notes": ["The spectrum is that of independent particles, without local fields or spin–orbit coupling. The free electrons' damping isn't calculated, but taken as 0.1 eV. The transitions between bands are smeared by 0.1 eV, and their lifetimes, which would smooth peaks and dips, are left out.", "A reflectance is a flat surface's at normal incidence, and the colour is that of its mirror reflection in daylight. They and ε are means over polarisations. The film is free-standing and has that mean ε, and the sunlight is AM1.5G. The sphere is far smaller than the wavelength, and a value for a range is a mean over photon energy.", "The lowest plasmon is taken as the first energy at which ε₁ rises through zero with an ε₂ under 2, or under 5 if that zero is sharp. The strongest peak of energy loss can lie far higher. Over 8 eV ε₁ often grazes zero, so the plasmon can be many eV wide, and another zero could have counted. Its energy hasn't been tested against measurement."], "values": {"unscreened_plasma_energy_of_free_electrons_eV": 2.41, "least_unscreened_plasma_energy_over_polarisations_eV": 1.98, "polarisation_of_plasmon_and_onset": "along a", "lowest_plasmon_eV": 17.48, "interband_onset_eV": null, "reflectance_percent": {"450 nm": 40, "550 nm": 39, "633 nm": 39, "650 nm": 40}, "permittivity_at_633_nm": {"ε1": 3.3, "ε2": 11}, "interband_ε2": {"0.5 eV": 53, "0.75 eV": 36, "1 eV": 22, "1.25 eV": 15, "1.5 eV": 13, "2 eV": 11, "3 eV": 9.3, "5 eV": 7.0}, "colour_CIELAB": {"L*": 69, "a*": -1, "b*": -1, "C*": 2}, "sunlight_absorbed_by_an_opaque_piece_percent": 52, "daylight_through_a_10_nm_film_percent": 37, "width_of_hyperbolic_range_eV": 0.0, "absorption_of_a_small_sphere_in_water_um2_per_um3": {"400 to 700 nm": 19, "700 to 1350 nm": 9.1}, "mean_interband_ε2_from_800_to_2500_nm": 25}, "structure": {"cell": {"a": 3.733, "b": 11.962, "c": 12.177}, "sites": [["Sc", "4a", 0, 0, 0], ["Sc", "4c", 0, 0.4458, 0.25], ["Sc", "8f", 0, 0.2715, 0.6231], ["Ge", "4c", 0, 0.1085, 0.25], ["S", "8f", 0, 0.3647, 0.0605]], "relaxed_in": "r²SCAN", "starting_structure": "a calculated one from the Alexandria database"}, "ground_state": {"method": "r²SCAN", "program": "dft", "energy_above_hull_meV_per_atom": 27, "magnetic_order": "none"}, "notes_on_the_results": {"notes": ["The free electrons' plasma energy is 2.41 eV (2.7 along a, 2.5 along b and 2.0 along c). The plasmon is given for light polarised along a, where the crystal conducts best. That polarisation's ε₁ first rises through zero at 1.80 eV, but with an ε₂ of 8.5 that is too damped to count as a plasmon. The lowest zero that is sharp, or has little loss, is the plasmon at 17.48 eV.", "Up to 8 eV, the mean ε₂ of the transitions between bands has a local peak of 7.9 at 4.8 eV. For light polarised along a, the ε₂ of the transitions between bands is already over 1 at 0.3 eV, the lowest energy that is looked at, so no onset is given. A clear window, in which it stays under 1 just above the plasmon, is looked for only where the plasmon lies under 5 eV.", "At 633 nm, depending on the polarisation, it reflects 35% along a, 42% along b and 40% along c, a contrast of 7 points.", "Between 0.5 and 5 eV, a small sphere of it in water absorbs with its most prominent peak at 3.72 eV, where its cross-section for each volume is 45 μm² per μm³ and ε is −1.3 + 7.4i for the polarisation that absorbs most. By 5 eV that cross-section has risen further, to 55. The sphere's plasmon needs ε₁ near −3.5 and a small ε₂.", "From 0.63 eV to 1.80 eV, ε₁ is negative for one polarisation and positive for another, and that is the widest of several such stretches. But to count as hyperbolic it has to be larger in size than ε₂ in both, and no such range is 0.05 eV wide. Within that stretch it comes nearest at 1.28 eV, where ε is −4.8 + 15i along a, −6.9 + 13i along b and 7.4 + 17i along c."]}, "run_times": {"this_property": ["r²SCAN single point with independent-particle optics (14 atoms, 240 k-points, 119 empty bands): 41 min on 4 vCPUs (AMD EPYC)."]}}